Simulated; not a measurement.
{"series": "Core levels after adsorption of TiCl4 on bare silicides and aluminides", "what_changes": "the compound", "about": "These values are gathered from the members' own records, and the series may have further members that aren't given here. A pair of members is compared in the methods that have both. The methods disagree on it if two put it in opposite orders, each by more than any stated margin, and it's otherwise too close to tell if one is within that margin. Signs are counted likewise. A percentage is null where the mean size is within the margin. Agreement between methods doesn't show that they're right.", "quantities": [{"quantity": "Ti 2p3/2 binding energy from the Fermi level, in eV", "methods_and_checks": ["Plane-wave PAW DFT in VASP 6.6.1, as the difference of total energies with and without a core hole, corrected on a surface for the hole's periodic images. Each functional takes the same structure, which r²SCAN+rVV10 in our DFT code relaxed, mostly from a learned potential's proposal. Each element's binding energies are tied to one measured line, so the functionals' agreement on their size shows little, and it's their changes between members that test them. The runs have a frozen core, and on our test molecules r²SCAN's 2p shifts of Al, Si, P and S were on average 6 to 7% larger than all-electron PySCF's, by up to 0.6 eV, and some metals' were off by as large a share or more. A small shift whose initial- and final-state parts nearly cancel can be off by a larger one. A member with unlike atoms of an element gives the sort that its note names. Unless the quantity names an element, that atom can be of another element from one member to the next, as the one that binds comes first. Outside metals each face has its own zero, its vacuum level, so a change of binding energy between faces includes that of their potentials, and spectra wouldn't show it as it stands. Members can differ in their site and coverage, and their own records have the known errors."], "members": [{"member": "bare CoSi₂(111), ending in a Si–Co–Si trilayer", "note": "2p3/2 of Ti in TiCl4, bonded to 4 Cl, and to Co and 2 Si of the surface; its own record has a doubt; its sort is unchecked against measurements. The runs have no spin, and for such a Ti cases with and without spin compare poorly.", "RPBE": 455.21, "PBEsol": 455.17}, {"member": "bare NiSi(010), in the setting Pnma, whose b is the shortest axis", "note": "2p3/2 of Ti in TiCl4, bonded to 4 Cl, and to Si of the surface; its own record has a doubt; its sort is unchecked against measurements. The runs are spin-polarised, and for such a Ti cases with and without spin compare poorly.", "r²SCAN": 453.79, "RPBE": 454.16, "PBEsol": 454.28}, {"member": "bare NiAl(110)", "note": "2p3/2 of Ti in TiCl4, bonded to 4 Cl, and to Ni of the surface; its own record has a doubt; its sort is unchecked against measurements. The runs have no spin, and for such a Ti cases with and without spin compare poorly.", "RPBE": 455.01, "PBEsol": 454.98}, {"member": "bare RuAl(110)", "note": "2p3/2 of Ti in TiCl4, bonded to 4 Cl, and to Ru of the surface; its own record has a doubt; its sort is unchecked against measurements. The runs have no spin, and for such a Ti cases with and without spin compare poorly.", "RPBE": 454.67, "PBEsol": 454.64}]}, {"quantity": "shift from free TiCl4's Ti bonded to 4 Cl, in eV", "methods_and_checks": ["Plane-wave PAW DFT in VASP 6.6.1, as the difference of total energies with and without a core hole, corrected on a surface for the hole's periodic images. Each functional takes the same structure, which r²SCAN+rVV10 in our DFT code relaxed, mostly from a learned potential's proposal. Each element's binding energies are tied to one measured line, so the functionals' agreement on their size shows little, and it's their changes between members that test them. The runs have a frozen core, and on our test molecules r²SCAN's 2p shifts of Al, Si, P and S were on average 6 to 7% larger than all-electron PySCF's, by up to 0.6 eV, and some metals' were off by as large a share or more. A small shift whose initial- and final-state parts nearly cancel can be off by a larger one. A member with unlike atoms of an element gives the sort that its note names. Unless the quantity names an element, that atom can be of another element from one member to the next, as the one that binds comes first. Outside metals each face has its own zero, its vacuum level, so a change of binding energy between faces includes that of their potentials, and spectra wouldn't show it as it stands. Members can differ in their site and coverage, and their own records have the known errors."], "members": [{"member": "bare CoSi₂(111), ending in a Si–Co–Si trilayer", "note": "2p3/2 of Ti in TiCl4, bonded to 4 Cl, and to Co and 2 Si of the surface; counted from free TiCl4's Ti bonded to 4 Cl; its own record has a doubt; its sort is unchecked against measurements. The runs have no spin, and for such a Ti cases with and without spin compare poorly.", "RPBE": -4.33, "PBEsol": -4.18}, {"member": "bare NiSi(010), in the setting Pnma, whose b is the shortest axis", "note": "2p3/2 of Ti in TiCl4, bonded to 4 Cl, and to Si of the surface; counted from free TiCl4's Ti bonded to 4 Cl; its own record has a doubt; its sort is unchecked against measurements. The runs are spin-polarised, and for such a Ti cases with and without spin compare poorly.", "r²SCAN": -6.45, "RPBE": -5.89, "PBEsol": -5.55}, {"member": "bare NiAl(110)", "note": "2p3/2 of Ti in TiCl4, bonded to 4 Cl, and to Ni of the surface; counted from free TiCl4's Ti bonded to 4 Cl; its own record has a doubt; its sort is unchecked against measurements. The runs have no spin, and for such a Ti cases with and without spin compare poorly.", "RPBE": -4.97, "PBEsol": -4.76}, {"member": "bare RuAl(110)", "note": "2p3/2 of Ti in TiCl4, bonded to 4 Cl, and to Ru of the surface; counted from free TiCl4's Ti bonded to 4 Cl; its own record has a doubt; its sort is unchecked against measurements. The runs have no spin, and for such a Ti cases with and without spin compare poorly.", "RPBE": -5.35, "PBEsol": -5.11}]}, {"quantity": "Cl 2p3/2 binding energy from the Fermi level, in eV", "methods_and_checks": ["Plane-wave PAW DFT in VASP 6.6.1, as the difference of total energies with and without a core hole, corrected on a surface for the hole's periodic images. Each functional takes the same structure, which r²SCAN+rVV10 in our DFT code relaxed, mostly from a learned potential's proposal. Each element's binding energies are tied to one measured line, so the functionals' agreement on their size shows little, and it's their changes between members that test them. The runs have a frozen core, and on our test molecules r²SCAN's 2p shifts of Al, Si, P and S were on average 6 to 7% larger than all-electron PySCF's, by up to 0.6 eV, and some metals' were off by as large a share or more. A small shift whose initial- and final-state parts nearly cancel can be off by a larger one. A member with unlike atoms of an element gives the sort that its note names. Unless the quantity names an element, that atom can be of another element from one member to the next, as the one that binds comes first. Outside metals each face has its own zero, its vacuum level, so a change of binding energy between faces includes that of their potentials, and spectra wouldn't show it as it stands. Members can differ in their site and coverage, and their own records have the known errors."], "members": [{"member": "bare CoSi₂(111), ending in a Si–Co–Si trilayer", "note": "2p3/2 of Cl in TiCl4, bonded to Ti, and to Si of the surface; its sort is unchecked against measurements", "r²SCAN": 198.76, "RPBE": 198.77, "PBEsol": 198.82}, {"member": "bare NiSi(010), in the setting Pnma, whose b is the shortest axis", "note": "2p3/2 of Cl in TiCl4, bonded to Ti, and to Si of the surface; its sort is unchecked against measurements", "r²SCAN": 199.17, "RPBE": 199.22, "PBEsol": 199.29}, {"member": "bare NiAl(110)", "note": "2p3/2 of Cl in TiCl4, bonded to Ti, and to Al of the surface; its sort is unchecked against measurements", "r²SCAN": 198.75, "RPBE": 198.75, "PBEsol": 198.79}, {"member": "bare RuAl(110)", "note": "2p3/2 of Cl in TiCl4, bonded to Ti, and to Ru of the surface; its own record has a doubt; its sort is unchecked against measurements", "r²SCAN": 198.47, "RPBE": 198.53, "PBEsol": 198.58}], "agreement": {"margin": 0.1, "all methods": {"on_each_member's_sign": {"agree": 4, "disagree": 0}, "on_each_pair's_order": {"agree": 5, "disagree": 0, "too_close_to_tell": 1}}, "RPBE against r²SCAN": {"on_each_member's_sign": {"agree": 4, "disagree": 0}, "on_each_pair's_order": {"agree": 5, "disagree": 0, "too_close_to_tell": 1}, "mean_difference": 0.03, "mean_absolute_difference_as_percent_of_the_mean_size": 0.0, "mean_absolute_difference_in_changes_between_members_as_percent_of_their_mean_size": 10.4}, "PBEsol against r²SCAN": {"on_each_member's_sign": {"agree": 4, "disagree": 0}, "on_each_pair's_order": {"agree": 5, "disagree": 0, "too_close_to_tell": 1}, "mean_difference": 0.0825, "mean_absolute_difference_as_percent_of_the_mean_size": 0.0, "mean_absolute_difference_in_changes_between_members_as_percent_of_their_mean_size": 13.7}}}, {"quantity": "shift from free TiCl4's Cl bonded to Ti, in eV", "methods_and_checks": ["Plane-wave PAW DFT in VASP 6.6.1, as the difference of total energies with and without a core hole, corrected on a surface for the hole's periodic images. Each functional takes the same structure, which r²SCAN+rVV10 in our DFT code relaxed, mostly from a learned potential's proposal. Each element's binding energies are tied to one measured line, so the functionals' agreement on their size shows little, and it's their changes between members that test them. The runs have a frozen core, and on our test molecules r²SCAN's 2p shifts of Al, Si, P and S were on average 6 to 7% larger than all-electron PySCF's, by up to 0.6 eV, and some metals' were off by as large a share or more. A small shift whose initial- and final-state parts nearly cancel can be off by a larger one. A member with unlike atoms of an element gives the sort that its note names. Unless the quantity names an element, that atom can be of another element from one member to the next, as the one that binds comes first. Outside metals each face has its own zero, its vacuum level, so a change of binding energy between faces includes that of their potentials, and spectra wouldn't show it as it stands. Members can differ in their site and coverage, and their own records have the known errors."], "members": [{"member": "bare CoSi₂(111), ending in a Si–Co–Si trilayer", "note": "2p3/2 of Cl in TiCl4, bonded to Ti, and to Si of the surface; counted from free TiCl4's Cl bonded to Ti; its sort is unchecked against measurements", "r²SCAN": -1.98, "RPBE": -2.09, "PBEsol": -2.01}, {"member": "bare NiSi(010), in the setting Pnma, whose b is the shortest axis", "note": "2p3/2 of Cl in TiCl4, bonded to Ti, and to Si of the surface; counted from free TiCl4's Cl bonded to Ti; its sort is unchecked against measurements", "r²SCAN": -2.14, "RPBE": -2.16, "PBEsol": -2.01}, {"member": "bare NiAl(110)", "note": "2p3/2 of Cl in TiCl4, bonded to Ti, and to Al of the surface; counted from free TiCl4's Cl bonded to Ti; its sort is unchecked against measurements", "r²SCAN": -2.45, "RPBE": -2.55, "PBEsol": -2.43}, {"member": "bare RuAl(110)", "note": "2p3/2 of Cl in TiCl4, bonded to Ti, and to Ru of the surface; counted from free TiCl4's Cl bonded to Ti; its own record has a doubt; its sort is unchecked against measurements", "r²SCAN": -2.81, "RPBE": -2.8, "PBEsol": -2.65}], "agreement": {"margin": 0.1, "all methods": {"on_each_member's_sign": {"agree": 4, "disagree": 0}, "on_each_pair's_order": {"agree": 5, "disagree": 0, "too_close_to_tell": 1}}, "RPBE against r²SCAN": {"on_each_member's_sign": {"agree": 4, "disagree": 0}, "on_each_pair's_order": {"agree": 5, "disagree": 0, "too_close_to_tell": 1}, "mean_difference": -0.055, "mean_absolute_difference_as_percent_of_the_mean_size": 2.6, "mean_absolute_difference_in_changes_between_members_as_percent_of_their_mean_size": 15.7}, "PBEsol against r²SCAN": {"on_each_member's_sign": {"agree": 4, "disagree": 0}, "on_each_pair's_order": {"agree": 5, "disagree": 0, "too_close_to_tell": 1}, "mean_difference": 0.07, "mean_absolute_difference_as_percent_of_the_mean_size": 3.6, "mean_absolute_difference_in_changes_between_members_as_percent_of_their_mean_size": 24.3}}}, {"quantity": "shift from the substrate's own line, of a surface atom that the species has changed, in eV", "methods_and_checks": ["Plane-wave PAW DFT in VASP 6.6.1, as the difference of total energies with and without a core hole, corrected on a surface for the hole's periodic images. Each functional takes the same structure, which r²SCAN+rVV10 in our DFT code relaxed, mostly from a learned potential's proposal. Each element's binding energies are tied to one measured line, so the functionals' agreement on their size shows little, and it's their changes between members that test them. The runs have a frozen core, and on our test molecules r²SCAN's 2p shifts of Al, Si, P and S were on average 6 to 7% larger than all-electron PySCF's, by up to 0.6 eV, and some metals' were off by as large a share or more. A small shift whose initial- and final-state parts nearly cancel can be off by a larger one. A member with unlike atoms of an element gives the sort that its note names. Unless the quantity names an element, that atom can be of another element from one member to the next, as the one that binds comes first. Outside metals each face has its own zero, its vacuum level, so a change of binding energy between faces includes that of their potentials, and spectra wouldn't show it as it stands. Members can differ in their site and coverage, and their own records have the known errors."], "members": [{"member": "bare CoSi₂(111), ending in a Si–Co–Si trilayer", "note": "2p3/2 of surface Si bonded to 3 Co and 2 Si, and to Cl and Ti of the species; its sort is unchecked against measurements", "r²SCAN": 0.12, "RPBE": 0.09, "PBEsol": 0.1}, {"member": "bare NiSi(010), in the setting Pnma, whose b is the shortest axis", "note": "2p3/2 of surface Ni bonded to 4 Si, and to Cl of the species; its sort is unchecked against measurements", "r²SCAN": -0.77, "RPBE": -0.73, "PBEsol": -0.7}, {"member": "bare NiAl(110)", "note": "2p3/2 of surface Ni bonded to 6 Al and 4 Ni, and to Ti of the species; its sort is unchecked against measurements", "r²SCAN": 0.63, "RPBE": 0.55, "PBEsol": 0.53}, {"member": "bare RuAl(110)", "note": "3d5/2 of surface Ru bonded to 6 Al and 4 Ru, and to Ti of the species; its own record has a doubt; its sort is unchecked against measurements", "r²SCAN": 0.45, "RPBE": 0.44, "PBEsol": 0.42}], "agreement": {"margin": 0.1, "all methods": {"on_each_member's_sign": {"agree": 3, "disagree": 0, "too_close_to_tell": 1}, "on_each_pair's_order": {"agree": 6, "disagree": 0}}, "RPBE against r²SCAN": {"on_each_member's_sign": {"agree": 3, "disagree": 0, "too_close_to_tell": 1}, "on_each_pair's_order": {"agree": 6, "disagree": 0}, "mean_difference": -0.02, "mean_absolute_difference_as_percent_of_the_mean_size": 8.1, "mean_absolute_difference_in_changes_between_members_as_percent_of_their_mean_size": 8.4}, "PBEsol against r²SCAN": {"on_each_member's_sign": {"agree": 3, "disagree": 0, "too_close_to_tell": 1}, "on_each_pair's_order": {"agree": 6, "disagree": 0}, "mean_difference": -0.02, "mean_absolute_difference_as_percent_of_the_mean_size": 11.2, "mean_absolute_difference_in_changes_between_members_as_percent_of_their_mean_size": 11.5}}}]}